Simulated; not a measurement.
{"formula": "MgZn7O8", "space_group": "Cm", "property": "Seebeck coefficient against doping and temperature", "of": {"carriers": "holes"}, "method": {"name": "Boltzmann equation at a constant relaxation time, on r²SCAN's bands with spin–orbit coupling", "program": "The DFT code and BoltzTraP2 26.3.1"}, "notes": ["BoltzTraP2 interpolated the bands from 156 k-points that symmetry leaves distinct, and misses further points near the edges by about 1 meV.", "Each mass is that of one parabolic band with as many holes and the same conductivity or Seebeck coefficient.", "The values without an axis are for grains of all orientations side by side. In so low a symmetry the axes are the conductivity's principal ones, which are found anew at each doping and temperature.", "While one sign of carrier conducts, the coefficient depends on how the relaxation time changes with energy, and not on its length. The second set of values has scattering in proportion to the density of states, which in doped crystals missed measurements by more, nearly always falling short, and sometimes had the wrong sign.", "Doping only moves the Fermi level in the static crystal's bands, which is crude at 10²¹ per cm³. Phonon drag and polarons are left out, and whether the crystal can be so doped or so heated isn't calculated.", "The remaining notes are on the crystal's structure and ground state.", "The gap of an oxide of Zn, Cd, In or tetravalent Sn in r²SCAN is often half the real one."], "caution": "Some of these results are doubtful; see the notes after them.", "values": {"net_doping_per_cm3": [1e+18, 1e+19, 1e+20, 1e+21], "seebeck_coefficient_microvolt_per_K": {"300 K": [642, 445, 257, 108], "600 K": [755, 557, 361, 181], "900 K": [809, 611, 414, 223]}, "seebeck_coefficient_with_scattering_by_density_of_states_microvolt_per_K": {"300 K": [536, 341, 171, 61], "600 K": [670, 473, 281, 122], "900 K": [701, 541, 346, 167]}, "seebeck_coefficient_by_axis_microvolt_per_K": {"best conducting": {"300 K": [632, 435, 249, 104], "600 K": [750, 552, 357, 179], "900 K": [807, 609, 412, 221]}, "second": {"300 K": [642, 445, 256, 105], "600 K": [752, 553, 357, 177], "900 K": [805, 607, 410, 219]}, "third": {"300 K": [658, 461, 271, 117], "600 K": [768, 570, 373, 188], "900 K": [817, 620, 422, 229]}}, "conductivity_over_relaxation_time_1e18_per_ohm_m_s": {"300 K": [0.012, 0.12, 1.2, 12], "600 K": [0.012, 0.12, 1.2, 12], "900 K": [0.011, 0.11, 1.1, 11]}, "conductivity_over_relaxation_time_by_axis_1e18_per_ohm_m_s": {"best conducting": {"300 K": [0.015, 0.15, 1.4, 13], "600 K": [0.013, 0.13, 1.3, 13], "900 K": [0.012, 0.12, 1.2, 12]}, "second": {"300 K": [0.014, 0.14, 1.4, 13], "600 K": [0.013, 0.13, 1.3, 12], "900 K": [0.012, 0.12, 1.2, 12]}, "third": {"300 K": [0.0085, 0.086, 0.87, 9.4], "600 K": [0.0092, 0.092, 0.92, 9.5], "900 K": [0.0092, 0.092, 0.92, 9.2]}}, "undoped_seebeck_coefficient_microvolt_per_K": {"900 K": -688}, "undoped_seebeck_coefficient_with_scattering_by_density_of_states_microvolt_per_K": {"900 K": -832}, "undoped_seebeck_coefficient_by_axis_microvolt_per_K": {"best conducting": {"900 K": -666}, "second": {"900 K": -675}, "third": {"900 K": -724}}, "undoped_conductivity_over_relaxation_time_1e18_per_ohm_m_s": {"900 K": 0.00069}, "undoped_conductivity_over_relaxation_time_by_axis_1e18_per_ohm_m_s": {"best conducting": {"900 K": 0.0007}, "second": {"900 K": 0.00069}, "third": {"900 K": 0.00069}}, "undoped_carriers_of_each_sign_per_cm3": {"900 K": 5900000000000000.0}, "fermi_level_below_the_valence_band_top_eV": {"300 K": [-0.12, -0.06, 0.01, 0.11], "600 K": [-0.3, -0.18, -0.06, 0.09], "900 K": [-0.52, -0.34, -0.16, 0.04]}, "conductivity_mass_in_electron_masses": {"300 K": [2.3, 2.3, 2.3, 2.4], "600 K": [2.4, 2.4, 2.4, 2.5], "900 K": [2.5, 2.5, 2.5, 2.6]}, "seebeck_mass_in_electron_masses": {"300 K": [3.2, 3.2, 3.3, 4.0], "600 K": [3.8, 3.8, 3.8, 4.1], "900 K": [3.9, 3.9, 3.9, 3.9]}, "highest_power_factor_over_relaxation_time_1e10_W_per_m_K2_s": {"300 K": 14, "600 K": 38, "900 K": 54}, "doping_at_that_power_factor_per_cm3": {"300 K": 1e+21, "600 K": 1e+21, "900 K": 1e+21}, "seebeck_coefficient_at_that_power_factor_microvolt_per_K": {"300 K": 108, "600 K": 181, "900 K": 223}, "gap_of_these_bands_eV": 1.53}, "structure": {"cell": {"a": 10.398, "b": 6.478, "c": 7.649, "beta": 132.82}, "sites": [["Mg", "2a", 0, 0, 0], ["Zn", "2a", 0.0854, 0, 0.6678], ["Zn", "2a", 0.5023, 0, 0.0019], ["Zn", "2a", 0.5832, 0, 0.6656], ["Zn", "4b", 0.2499, 0.2514, 0.4994], ["Zn", "4b", 0.3349, 0.2482, 0.167], ["O", "2a", 0.1894, 0, 0.9999], ["O", "2a", 0.2754, 0, 0.6672], ["O", "2a", 0.6926, 0, 0.0006], ["O", "2a", 0.775, 0, 0.6682], ["O", "4b", 0.0245, 0.2493, 0.166], ["O", "4b", 0.441, 0.2505, 0.5001]], "relaxed_in": "r²SCAN", "starting_structure": "an ordered model of a disordered alloy, made by putting other elements into a structure from the Materials Project or the Crystallography Open Database and relaxing it with the learned potential PET-OMat"}, "ground_state": {"method": "r²SCAN", "program": "dft", "energy_above_hull_meV_per_atom": 12, "magnetic_order": "none"}, "notes_on_the_results": {"notes": ["The bands have a gap of 1.53 eV, against a gap of 1.54 eV without spin–orbit coupling.", "Within 0.3 eV of their top, the valence bands have maxima at Γ (one valley), at Γ (one valley, 0.03 eV lower) and at Γ (one valley, with one spin, 0.10 eV lower). Where the coupling parts the spins, a valley that is named for a point may lie beside it.", "At 900 K and light doping, the undoped crystal's own electrons and holes shrink the second set's values, which then hang on the gap.", "The undoped values hang on the gap, and the coefficient above all on the assumption that electrons and holes have the same relaxation time. At 900 K they hold only for a perfect crystal, since a real one's defects can outnumber so few carriers. At 900 K the coefficient can be tens of μV/K off, since the sums count no state over 18 kT from the Fermi level. At 300 and 600 K the gap is too wide for the sums to give them.", "The highest power factor is sought among the dopings of 10¹⁷ to 10²¹ per cm³ that give the coefficient the carriers' own sign, and leave the Fermi level within 0.5 eV of the gap. At 300, 600 and 900 K it is still rising at one of those limits."], "on_the_method": {"known_error": "In our only tests with gaps over 1 eV in r²SCAN, on three oxides and TiCoSb, whose gaps reach 2.2 eV, it fell short of all 14 measured coefficients, typically by a third."}}, "run_times": {"this_property": ["r²SCAN+SOC single point with band energies, 3 runs (16 atoms, 45 k-points): from 25 s (bands at 42 k-points) to 34 s (bands at 74 k-points) on 16 vCPUs (AMD EPYC), summing to 90 s.", "BoltzTraP2, band interpolation and Boltzmann transport (16 atoms, 22 bands, 156 irreducible k-points): 11 s on 4 vCPUs (AMD EPYC).", "BoltzTraP2, band interpolation and search for valleys (16 atoms, 22 bands, 156 irreducible k-points): 4 s on 4 vCPUs (AMD EPYC).", "Together these used 25 vCPU-minutes."]}}